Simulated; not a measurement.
{"formula": "Zn2GaCr3Te8", "space_group": "R-3m", "property": "magnetic ground state among collinear orders", "method": {"name": "r²SCAN+rVV10", "program": "dft", "known_error": "On metals of V to Ni other than oxides and halides in our tests, it told rightly whether a magnet has a net moment or is an antiferromagnet in 82 of 96, made strong magnets' net moments 14% too large on average, and gave moments to 13 of 22 that have no magnetic order. Its competing phases and elements may have used one too. Put on one zero, their energies agreed within 0.13 meV per atom in nine of ten, but about one magnetic run in fifty ended in another state."}, "notes": ["The moments are spins alone, and a site's is that within a sphere whose radius is about 0.4 of its atom's shortest bond.", "A label such as Te1 counts that element's sites, in the structure's order.", "The values with spin–orbit coupling rest on a further run, with no atom moved and the spins started along c. All the others leave it out.", "The ground state's band edges weren't searched for again with spin–orbit coupling, so its gap with that may be too wide. The ground state's two gaps alone don't show whether spin–orbit coupling has inverted the bands.", "r²SCAN+rVV10 can give a metal moments that are too large, or that the real one lacks, and can choose the wrong order."], "caution": "Some of these results are doubtful; see the notes after them.", "structure": {"cell": {"a": 8.078, "c": 19.641}, "sites": [["Zn", "6c", 0, 0, 0.377], ["Ga", "3a", 0, 0, 0], ["Cr", "9d", 0.5, 0, 0.5], ["Te", "6c", 0, 0, 0.2417], ["Te", "18h", 0.156, 0.844, 0.0884]], "relaxed_in": "r²SCAN+rVV10", "starting_structure": "a calculated one, made by putting other elements into a structure from the Materials Project or the Crystallography Open Database and relaxing it with the learned potential PET-OMat"}, "values": {"magnetic_order": "antiferromagnetic", "kind_of_order_is_decided_in_this_method": true, "net_moment_μB_per_formula_unit": 0.0, "site_moments_μB": {"Cr": [3.12, -3.12], "Te1": [0.11, -0.11], "Te2": [0.09, -0.09]}, "with_spin_orbit": {"sizes_of_spin_moments_μB": {"Cr": 3.12}}, "without_it_on_the_same_k_points": {"sizes_of_spin_moments_μB": {"Cr": 3.12}}, "list_of_orders": [{"order": "the ground state's order (spins opposed in none of the Cr–Cr pairs at 4.03 Å, all at 6.96 Å and none at 6.99 Å)", "energy_meV_per_magnetic_atom": -16.6}, {"order": "parallel spins", "energy_meV_per_magnetic_atom": 0}, {"order": "spins opposed in 2/3 of the Cr–Cr pairs at 4.03 Å, 1/3 at 6.96 Å and 1/3 at 6.99 Å", "energy_meV_per_magnetic_atom": 29}, {"order": "spins opposed in 2/3 of the Cr–Cr pairs at 4.03 Å, 2/3 at 6.96 Å and 1/3 at 6.99 Å", "energy_meV_per_magnetic_atom": 29}]}, "ground_state": {"method": "r²SCAN+rVV10", "program": "dft", "energy_above_hull_meV_per_atom": 37}, "notes_on_the_results": {"notes": ["By their coarse meshes of k-points, the list's energies can be several meV off.", "Spins are parallel out to 4.04 Å, and opposed in all of the Cr–Cr pairs at 6.95 Å and in none at 7.00 Å. The spins form alternating (001) layers, 6.5 Å apart.", "This is the lowest state found from six collinear starts. The list's distances and energies, per Cr, are from rougher runs with fewer k-points, on the structure relaxed from parallel spins. With the two compared states relaxed and with the full k-points, this state lies 16.7 meV per Cr below parallel spins. The list leaves out further states, from +32 up.", "The ground state's bands, in r²SCAN+rVV10, touch or overlap only slightly, and that functional can close a real gap."]}}